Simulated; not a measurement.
{"formula": "CsBrF4", "space_group": "Immm", "property": "elastic stiffness", "method": {"name": "r²SCAN, from the stresses under strains of about 1% with the atoms relaxed, at 0 K", "program": "dft", "known_error": "In our tests of r²SCAN on semiconductors and insulators without moments, the bulk modulus was typically 6% from the measured one (167 crystals), and the shear modulus 4%, mostly too high (57)."}, "notes": ["The constants are the independent ones, in Voigt's notation, with x along a and y in the plane of a and b.", "The first three moduli are a polycrystal's, as Hill's means of Reuss's and Voigt's bounds, and they give the sound speeds and the Debye temperature. The hydrostatic bulk modulus is a single crystal's, in the limit of zero pressure. The minimum conductivity is Cahill's estimate of what vibrations alone would carry in the same solid fully disordered, at high temperature, and isn't the crystal's.", "An elastically stable crystal can still have unstable vibrations.", "The remaining notes are on the crystal's structure and ground state.", "The gap of a halide in r²SCAN is typically 25 to 35% too narrow, by our tests."], "caution": "Some of these results are doubtful; see the notes after them.", "values": {"bulk_modulus_GPa": 19.3, "shear_modulus_GPa": 4.9, "young_modulus_GPa": 13.5, "poisson_ratio": 0.38, "elastically_stable": true, "elastic_constants_GPa": {"C11": 24.6, "C12": 8.6, "C13": 11.3, "C22": 31.1, "C23": 22.0, "C33": 48.4, "C44": 1.0, "C55": 7.1, "C66": 3.9}, "density_g_per_cm3": 4.07, "hydrostatic_bulk_modulus_GPa": 17.8, "bulk_modulus_bounds_GPa": [17.8, 20.9], "shear_modulus_bounds_GPa": [3.2, 6.5], "universal_anisotropy_index": 5.5, "bulk_over_shear_modulus": 3.98, "young_moduli_along_x_y_z_GPa": [21.4, 20.6, 31.6], "linear_compressibilities_along_x_y_z_per_TPa": [31.6, 20.7, 3.88], "longitudinal_sound_speed_km_per_s": 2.52, "transverse_sound_speed_km_per_s": 1.09, "mean_sound_speed_km_per_s": 1.23, "debye_temperature_K": 136, "minimum_lattice_thermal_conductivity_W_per_m_K": 0.36}, "structure": {"cell": {"a": 5.538, "b": 6.924, "c": 12.302}, "sites": [["Cs", "4i", 0, 0, 0.2164], ["Br", "2b", 0, 0.5, 0.5], ["Br", "2d", 0.5, 0, 0.5], ["F", "4g", 0, 0.2247, 0], ["F", "4j", 0.5, 0, 0.3436], ["F", "8l", 0, 0.308, 0.3881]], "relaxed_in": "r²SCAN", "starting_structure": "a calculated one from the Materials Project"}, "ground_state": {"method": "r²SCAN", "program": "dft", "energy_above_hull_meV_per_atom": 0, "magnetic_order": "none"}, "notes_on_the_results": {"notes": ["The crystal is so anisotropic that its polycrystal's shear modulus, and what follows from that, is only a rough guide.", "Its softest strain costs so little that a small error could make it unstable, so the shear modulus, and all that follows from that, is rough."]}, "run_times": {"this_property": ["r²SCAN relaxation in a fixed cell for the elastic constants, 7 runs (12 atoms, 96 k-points): from 6 s (2 steps) to 14 s (4 steps) on 16 vCPUs (AMD EPYC), summing to 74 s."]}}